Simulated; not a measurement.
{"formula": "C16H14O4S2", "space_group": "P-1", "property": "spin–orbit splittings at the band edges", "method": {"name": "r²SCAN with spin–orbit coupling", "program": "dft", "known_error": "In our tests on 11 semiconductors with no atom heavier than tellurium, r²SCAN's split-off energies were typically 5% under the measured ones (in Carrier and Wei, arXiv:cond-mat/0403409), while its gaps are usually too narrow, and its spin splittings have had only one test against measurement (Sakano et al., arXiv:1205.3005)."}, "notes": ["The bands, and so the gap, were made self-consistent with spin–orbit coupling, with no atom moved.", "The crystal has an inversion, which with time reversal keeps every level twofold, so no band's spins are split.", "Coordinates of k are in the reciprocal axes of the conventional cell.", "The remaining notes are on the crystal's structure and ground state.", "In a crystal of molecules, the gap in r²SCAN+rVV10 was typically 35 to 45% narrower than by G₀W₀ in our tests."], "caution": "The crystal's structure or ground state is in some doubt; see the notes after the results.", "structure": {"cell": {"a": 5.995, "b": 7.199, "c": 17.572, "alpha": 83.83, "beta": 85.39, "gamma": 74.91}, "sites": [["C", "2i", -0.007, 0.0398, 0.3972], ["C", "2i", 0.0314, 0.7612, 0.6166], ["C", "2i", 0.1194, 0.3339, 0.4191], ["C", "2i", 0.0876, 0.6586, 0.1908], ["C", "2i", 0.1464, 0.0483, 0.6372], ["C", "2i", 0.1988, 0.6524, 0.6658], ["C", "2i", 0.2202, 0.2632, 0.0738], ["C", "2i", 0.2921, 0.3117, -0.0008], ["C", "2i", 0.3153, 0.9373, 0.6853], ["C", "2i", 0.3116, 0.8334, 0.9705], ["C", "2i", 0.3417, 0.7387, 0.7002], ["C", "2i", 0.3818, 0.884, 0.8959], ["C", "2i", 0.3836, 0.1638, 0.1262], ["C", "2i", 0.42, 0.2846, 0.5032], ["C", "2i", 0.4021, 0.6776, 0.1033], ["C", "2i", 0.4728, 0.7358, 0.0236], ["H", "2i", 0.0959, 0.3273, 0.8138], ["H", "2i", 0.0376, 0.3008, 0.0918], ["H", "2i", 0.1214, 0.2033, 0.6266], ["H", "2i", 0.1213, 0.953, 0.4351], ["H", "2i", 0.1295, 0.8692, 0.988], ["H", "2i", 0.167, 0.3852, 0.9577], ["H", "2i", 0.1158, 0.7502, 0.2328], ["H", "2i", 0.1772, 0.5092, 0.2071], ["H", "2i", 0.2158, 0.4985, 0.6777], ["H", "2i", 0.2553, 0.961, 0.8552], ["H", "2i", 0.3185, 0.3968, 0.5379], ["H", "2i", 0.4685, 0.6521, 0.7388], ["H", "2i", 0.5343, 0.3437, 0.4618], ["H", "2i", 0.4819, 0.8367, 0.4609], ["O", "2i", 0.1112, 0.5054, 0.4097], ["O", "2i", 0.1711, 0.7204, 0.1157], ["O", "2i", 0.269, 0.2068, 0.464], ["O", "2i", 0.4639, 0.4021, 0.8478], ["S", "2i", 0.2668, 0.1127, 0.2194], ["S", "2i", 0.4746, 0.0755, 0.7246]], "relaxed_in": "r²SCAN+rVV10", "starting_structure": "a measured one from the Crystallography Open Database"}, "values": {"r²SCAN_gap_without_the_coupling_eV": 3.07, "r²SCAN_gap_with_the_coupling_eV": 3.07, "valence_top_at": "zone-boundary point k = (0, 0.5, 0.5)", "conduction_bottom_at": "near k = (0.38, 0.08, 0.46)", "valence_spin_splitting_meV": 0, "valence_spin_splitting_coefficient_α_eV_Å": 0, "conduction_spin_splitting_meV": 0, "conduction_spin_splitting_coefficient_α_eV_Å": 0}, "ground_state": {"method": "r²SCAN+rVV10", "program": "dft", "energy_above_hull_meV_per_atom": 192, "magnetic_order": "none"}, "notes_on_the_results": {"notes": ["Without the coupling, neither edge is a threefold level that lies clear of the other bands, so no split-off energy is given.", "The remaining notes are on the crystal's structure and ground state.", "The crystal's relaxation moved far from the starting structure.", "Its volume ends 6% smaller and its cell's b ends 6% shorter than in the measured structure from which it began. The calculation leaves out thermal and zero-point expansion."]}, "run_times": {"this_property": ["r²SCAN single point, 2 runs (72 atoms): 9 s (16 k-points) and 22 s (60 k-points) on 16 vCPUs (AMD EPYC).", "r²SCAN single point with band energies, 2 runs (72 atoms, 16 k-points): 31 s (bands at 68 k-points) and 31 s (bands at 38 k-points) on 16 vCPUs.", "r²SCAN+SOC single point with band energies (72 atoms, 16 k-points, with a search for the band edges over many further k-points): 37 s on 16 vCPUs (Intel Xeon).", "Together these used 35 vCPU-minutes."]}}